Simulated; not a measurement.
{"material": "Pnma SrRuO₃(010) on Pm-3m PrHg(100)", "family": "joints between two conductors", "design": {"substrate": "PrHg", "film": "SrRuO3", "fit": 1}, "method": "One abrupt interface between two stoichiometric slabs in vacuum, at 0 K, with the film strained to the substrate. Indices are on the axes of each space group's standard setting. Each crystal was relaxed beforehand in r²SCAN+rVV10 in VASP. The learned potential PET-MAD ranked its faces and endings, and with D3 chose the arrangement, and but for magnetic metals and some other magnets set the film's thinning and inner displacements and each slab's far face, which DFT holds as they are. r²SCAN+rVV10 in our DFT code (PAW, 480 eV, dipole correction) relaxed up to 6 Å on each side of the interface, and the same atoms of each slab alone, for up to three pairs of endings. The values are those of the pair with the highest work of separation less the cost of its two cuts, which is the potential's less what the bare slabs gain in DFT.", "check_against_measurements": {"summary": "The works were compared with published values for 30 pairs. The 6 pairs of solid elements, whose values rest on estimated surface energies, were 0.27 J/m² off (root mean square), but the 24 of a metal on a carbide, nitride or boride, mostly measured as liquid drops and then raised by 28% (the median by which the solid metals' calculated surface energies exceed their liquids' measured surface tensions), were 1.3 J/m² too high on average, and their differences hardly beat predicting none (1.15 against 1.26 J/m²). The work functions of 41 faces, nearly all of elements, were 0.31 eV off, and 0.11 eV too low on average. Works between other compounds, and the distance, are unchecked. About a fifth of the library was added after this comparison: most of its magnets, ordered alloys and semimetals, every crystal of over 24 atoms, and those with Pr, Nd or a noble gas.", "properties": {"work of separation": {"bar": "missed, with an error in a change of 1.18 J/m², against a bar of 0.45 and 1.44 for predicting no change", "least_change_taken_as_resolved": "1.45 J/m²"}, "contact potential": {"bar": "missed, with an error in a change of 0.41 eV, against a bar of 0.30 and 0.82 for predicting no change", "least_change_taken_as_resolved": "0.45 eV"}}}, "warnings": ["The 4f electrons of Pr are held in the core, as for a trivalent atom, by pslibrary's PAW files with an added f projector that was set by agreement with VASP.", "Nothing tests how far the two crystals would react in time, or whether this interface could be grown. Other faces, endings or oxygen contents can give very different values."], "substrate": {"formula": "PrHg", "space_group": "Pm-3m", "lattice_lengths_A": [3.825, 3.825, 3.825], "face": "(100)", "cells_in_the_ending": 1, "outer_planes_before_relaxing": "Pr, Hg at 1.9 Å", "on_the_relaxed_bare_face": "each element's outermost atom lies at a depth of 0.0 Å for Pr and 1.7 Å for Hg", "bare_work_function_eV": 3.16}, "film": {"formula": "SrRuO3", "space_group": "Pnma", "lattice_lengths_A": [5.531, 7.848, 5.568], "face": "(010)", "cells_in_the_ending": 1, "outer_planes_before_relaxing": "Ru₂O₂, O₂ at 0.5 Å, Sr₂O₂ at 2.2 Å", "on_the_relaxed_bare_face": "each element's outermost atom lies at a depth of 0.0 Å for O, 0.3 Å for Ru and 2.2 Å for Sr", "note": "The lattice lengths are the unstrained crystal's, and the bare levels the strained film's.", "bare_work_function_eV": 4.72}, "fit": "1 cell of SrRuO₃(010) on 2 of PrHg(100), with [001] along [011], in 29.3 Å² and 46 atoms; the film is strained by −2.2% and −2.9% in the plane and +2.8% along its normal", "values": {"work_of_separation_J_per_m2": 5.49, "shortest_distance_across_A": 2.28, "contact_potential_eV": 1.56}, "standard_errors": {}, "definitions": {"work_of_separation_J_per_m2": "The energy to part the interface into two relaxed slabs, with the film still strained.", "shortest_distance_across_A": "The shortest distance between an atom of the substrate and one of the film.", "contact_potential_eV": "The film's work function less the substrate's, on the bare faces that join."}, "search": ["the learned potential PET-MAD, with D3's dispersion, relaxed 32 placings of 4 pairs of endings, and has a work of separation of 5.69 J/m² for this one", "PrHg ends, before relaxing and in one cell of its face, in Pr, Hg at 1.9 Å", "SrRuO₃ ends, before relaxing and in one cell of its face, in Ru₂O₂, O₂ at 0.5 Å, Sr₂O₂ at 2.2 Å", "the potential has no spin, and was given La in place of Pr", "in the search, ferromagnetic SrRuO₃ kept its bulk's structure throughout"], "other_endings": [], "bonding": "shortest distance across 2.28 Å (O–Pr, the film's atom first); contacts within 1.17 times their covalent radii and 0.7 Å of both atoms' shortest: O–Pr 20.5 per nm² at 2.28–2.53 Å, Ru–Pr 6.8 per nm² at 2.96 Å", "structure": {"cell_A": [[3.825, 3.825, 0.0], [-3.825, 3.825, 0.0], [0.0, 0.0, 40.32]], "symbols": "Hg Pr Hg Pr Hg Pr Hg Pr Hg Pr Hg Pr Hg Pr Hg Pr Sr Sr O O O O Ru Ru O O Sr Sr O O O O Ru Ru O O Sr Sr O O O O Ru Ru O O", "substrate_atoms": 16, "positions_from_the_learned_potential_A": [[-1.9, 5.73, 7.38], [0.01, 7.64, 9.19], [-1.9, 5.74, 11.17], [0.0, 0.0, 13.18], [1.91, 1.91, 15.09], [3.81, 3.82, 17.12], [1.87, 1.88, 19.11], [-0.04, 7.58, 21.25], [1.92, 5.73, 7.38], [0.01, 3.82, 9.19], [-1.9, 1.92, 11.17], [0.0, 3.83, 13.18], [-1.91, 1.91, 15.09], [-0.0, 3.83, 17.12], [-1.89, 1.95, 19.11], [0.06, 3.86, 21.25], [3.65, 3.96, 32.94], [-0.15, 3.99, 32.94], [-1.77, 2.18, 32.94], [1.64, 1.75, 32.94], [1.61, 3.89, 31.15], [-0.08, 6.03, 31.15], [1.83, 1.98, 30.92], [1.83, 5.8, 30.92], [-1.77, 3.89, 30.69], [-0.08, 1.76, 30.69], [-3.81, 3.82, 28.91], [-0.01, 3.79, 28.91], [1.61, 5.61, 28.91], [2.03, 2.2, 28.91], [-0.08, 1.76, 27.12], [-1.77, 3.89, 27.12], [1.83, 5.8, 26.89], [1.83, 1.98, 26.89], [-0.08, 6.03, 26.66], [1.61, 3.89, 26.66], [3.65, 3.96, 24.87], [-0.15, 3.99, 24.87], [-1.77, 2.18, 24.87], [1.64, 1.75, 24.87], [1.61, 3.89, 23.09], [-0.08, 6.03, 23.09], [1.83, 1.98, 22.86], [1.83, 5.8, 22.86], [-1.77, 3.89, 22.63], [-0.08, 1.76, 22.63]], "relaxed_positions_A": [[-1.9, 5.73, 7.38], [0.01, 7.64, 9.19], [-1.9, 5.74, 11.17], [0.0, 0.0, 13.18], [1.91, 1.91, 15.09], [3.83, 3.8, 17.07], [1.9, 1.83, 18.97], [0.03, 7.53, 21.04], [1.92, 5.73, 7.38], [0.01, 3.82, 9.19], [-1.9, 1.92, 11.17], [0.0, 3.83, 13.18], [-1.91, 1.91, 15.09], [0.02, 3.81, 17.07], [-1.84, 1.92, 18.97], [0.11, 3.79, 21.04], [3.66, 3.96, 32.99], [-0.14, 3.98, 32.99], [-1.76, 2.17, 32.99], [1.64, 1.75, 32.99], [1.62, 3.88, 31.2], [-0.07, 6.02, 31.2], [1.84, 1.97, 30.97], [1.84, 5.8, 30.97], [-1.76, 3.88, 30.74], [-0.07, 1.75, 30.74], [-3.8, 3.81, 28.96], [0.0, 3.79, 28.96], [1.62, 5.6, 28.96], [2.04, 2.2, 28.96], [-0.09, 1.64, 27.17], [-1.66, 3.9, 27.17], [1.82, 5.82, 26.94], [1.82, 1.99, 26.94], [-0.09, 6.18, 26.76], [1.46, 3.9, 26.76], [3.6, 3.99, 24.93], [-0.18, 4.03, 24.93], [-1.83, 2.16, 25.02], [1.65, 1.82, 25.02], [1.44, 3.88, 23.05], [-0.07, 6.19, 23.05], [1.88, 2.01, 22.61], [1.8, 5.76, 22.61], [-1.7, 3.89, 22.43], [-0.07, 1.68, 22.43]], "largest_force_eV_per_A": 0.062}, "run_times": ["structure search with the learned potential PET-MAD and D3 (46 atoms): 104 s on 16 vCPUs (AMD EPYC).", "r²SCAN+rVV10 relaxation of a slab in our DFT code, 2 runs (30 to 46 atoms): 265 to 845 s each on 16 vCPUs (Intel Xeon).", "r²SCAN+rVV10 single point of a slab in our DFT code, 2 runs (30 to 46 atoms): 77 to 294 s each on 16 vCPUs (Intel Xeon).", "r²SCAN+rVV10 relaxation of a slab in our DFT code (16 atoms): 181 s on 16 vCPUs (Intel Xeon).", "r²SCAN+rVV10 single point of a slab in our DFT code (16 atoms): 95 s on 16 vCPUs (Intel Xeon)."]}